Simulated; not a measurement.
{"formula": "Ir4Si5", "space_group": "P-4c2", "property": "Mössbauer parameters", "of": {"nucleus": "193Ir"}, "method": {"name": "r²SCAN", "program": "dft", "known_error": "These runs use's own PAW data, which differ from the ground state's."}, "notes": ["Spin–orbit coupling is left out, which can move the gradients at and beside Ir. In our tests it moved some heavy elements' by next to nothing, and Bi's in Bi₂Se₃ by over half.", "The remaining notes are on the crystal's structure and ground state.", "In an intermetallic compound, boride, carbide or silicide of a transition metal, the gap in r²SCAN can be too wide as well as too narrow."], "caution": "The crystal's structure or ground state is in some doubt; see the notes after the results.", "structure": {"cell": {"a": 5.478, "c": 17.833}, "sites": [["Ir", "2a", 0, 0, 0.25], ["Ir", "2c", 0, 0, 0], ["Ir", "4h", 0.5, 0.5, 0.1355], ["Ir", "4i", 0, 0.5, 0.0552], ["Ir", "4i", 0, 0.5, 0.323], ["Si", "4e", 0.3268, 0.3268, 0.25], ["Si", "8j", 0.1448, 0.2129, 0.6413], ["Si", "8j", 0.1915, 0.3444, 0.4432]], "relaxed_in": "r²SCAN", "starting_structure": "a guess, made by putting other elements into another crystal's structure, and relaxing or resizing it with learned potentials"}, "values": {"sites": {"Ir1": {"isomer_shift_mm_per_s": 0.11, "quadrupole_splitting_mm_per_s": -2.72, "Vzz_1e21_V_per_m2": -16.9, "asymmetry": 0.52, "Vzz_axis": "along c"}, "Ir2": {"isomer_shift_mm_per_s": -0.55, "quadrupole_splitting_mm_per_s": 0.35, "Vzz_1e21_V_per_m2": 2.29, "asymmetry": 0, "Vzz_axis": "along c"}, "Ir3": {"isomer_shift_mm_per_s": -0.21, "quadrupole_splitting_mm_per_s": -2.82, "Vzz_1e21_V_per_m2": -17.2, "asymmetry": 0.64, "Vzz_axis": "along c"}, "Ir4": {"isomer_shift_mm_per_s": 0.01, "quadrupole_splitting_mm_per_s": -3.39, "Vzz_1e21_V_per_m2": -21.2, "asymmetry": 0.49, "Vzz_axis": "along c"}, "Ir5": {"isomer_shift_mm_per_s": -0.25, "quadrupole_splitting_mm_per_s": 1.27, "Vzz_1e21_V_per_m2": 7.91, "asymmetry": 0.51, "Vzz_axis": "at right angles to c"}}, "mean_isomer_shift_mm_per_s": -0.17}, "ground_state": {"method": "r²SCAN", "program": "dft", "energy_above_hull_meV_per_atom": 35, "magnetic_order": "none"}, "notes_on_the_results": {"notes": ["The parameters are for atoms at rest. Velocities are for the γ ray of 73 keV. The splitting has the sign of eQVzz, for the ground level's tabulated quadrupole moment Q of +751 mb (Stone, IAEA, INDC(NDS)-0833, 2021). A site's number counts its element's sites in the structure's order.", "By Löwdin's projections in the DFT code, Ir1's d orbitals hold 8.06 electrons, and dxy + dx²−y² − (dxz + dyz)/2 − dz² is +0.07, with z along the axis of Vzz; Ir3's d orbitals hold 8.11 electrons, and dxy + dx²−y² − (dxz + dyz)/2 − dz² is −0.06, with z along the axis of Vzz; Ir4's d orbitals hold 8.09 electrons, and dxy + dx²−y² − (dxz + dyz)/2 − dz² is −0.03, with z along the axis of Vzz. These counts move charge from anions to cations, so they compare only between sites with like neighbours, and to about 0.03 electron. A positive imbalance makes Vzz more positive, but uneven p orbitals, which aren't counted, often outweigh it.", "The isomer shift is against Ir metal, from the density at the nucleus by a straight line that is fitted to the measured shifts of 7 sites. So few sites make the known error itself unsure, and five of them are complex ions, which we calculated in salts of our own choice.", "The remaining notes are on the crystal's structure and ground state.", "The crystal lies 35 meV per atom above another structure of this formula, one from the Materials Project in space group P2_1/m."]}, "run_times": {"this_property": ["r²SCAN single point with electric field gradients (36 atoms, 100 k-points): 1.8 min on 4 vCPUs (Intel Xeon).", "r²SCAN single point (36 atoms, 100 k-points): 45 s on 16 vCPUs (Intel Xeon).", "Together these used 19 vCPU-minutes."]}}